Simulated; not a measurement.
{"formula": "Gd3MgAlS7", "space_group": "P6_3", "property": "magnetic ground state among collinear orders", "method": {"name": "r²SCAN", "program": "dft", "known_error": "On compounds whose moments are Gd's in our tests, it told rightly whether a magnet has a net moment or is an antiferromagnet in 74 of 88, and gave a net moment to 14 of the 68 antiferromagnets. Its competing phases and elements may have used one too. Put on one zero, their energies agreed within 0.13 meV per atom in nine of ten, but about one magnetic run in fifty ended in another state."}, "notes": ["The moments are spins alone, and a site's is that within a sphere whose radius is about 0.4 of its atom's shortest bond.", "The gap in r²SCAN is typically 20 to 30% too narrow, by our tests."], "caution": "Some of these results are doubtful; see the notes after them.", "structure": {"cell": {"a": 9.78, "c": 6.171}, "sites": [["Gd", "6c", 0.1512, 0.38, 0], ["Mg", "2a", 0, 0, 0.3244], ["Al", "2b", "1/3", "2/3", 0.4231], ["S", "2b", "1/3", "2/3", 0.7852], ["S", "6c", 0.0946, 0.5734, 0.2696], ["S", "6c", 0.1024, 0.2413, 0.5843]], "relaxed_in": "r²SCAN", "starting_structure": "a calculated one from the Materials Project"}, "values": {"magnetic_order": "antiferromagnetic", "kind_of_order_is_decided_in_this_method": false, "net_moment_μB_per_formula_unit": 0.0, "site_moments_μB": {"Gd": [6.98, -6.98]}, "list_of_orders": [{"order": "the ground state's order (spins opposed in 2/3 of the Gd–Gd pairs at 4.26 Å, 1/3 at 4.47 Å, all at 5.54 Å and 2/3 at 5.61 Å)", "energy_meV_per_magnetic_atom": -1.3}, {"order": "spins opposed in 2/3 of the Gd–Gd pairs at 4.26 Å, half at 4.47 Å, half at 5.54 Å and 2/3 at 5.61 Å", "energy_meV_per_magnetic_atom": -1.2}, {"order": "spins opposed in 2/3 of the Gd–Gd pairs at 4.26 Å, 1/3 at 4.47 Å, 2/3 at 5.54 Å and 2/3 at 5.61 Å", "energy_meV_per_magnetic_atom": -1.2}, {"order": "spins opposed in 2/3 of the Gd–Gd pairs at 4.26 Å, 2/3 at 4.47 Å, 1/3 at 5.54 Å and 2/3 at 5.61 Å", "energy_meV_per_magnetic_atom": -1.1}, {"order": "parallel spins", "energy_meV_per_magnetic_atom": 0}]}, "ground_state": {"method": "r²SCAN", "program": "dft", "energy_above_hull_meV_per_atom": 10}, "notes_on_the_results": {"notes": ["By their coarse meshes of k-points, the list's energies can be several meV off.", "The magnetic order is undecided, since the lowest states are too close to rank with confidence. One of them has a net moment of 7.0 μB per formula unit, and the values are for another. Spins are opposed in 2/3 of the Gd–Gd pairs at 4.26 Å and in 1/3 at 4.47 Å. The pairs that S bridges at over 140° are Gd–S–Gd at 5.54 Å (146°), all opposed; and Gd–S–Gd at 5.61 Å (153°), 2/3 opposed.", "This is the lowest state found from 13 collinear starts. The list's distances and energies, per Gd, are from rougher runs with fewer k-points, on the structure relaxed from parallel spins. With the full k-points, and relaxed only where that promised a gain, this state lies 1.3 meV per Gd below parallel spins. Relaxing this order promised next to no gain, so its structure is the one to which the parallel start relaxed. In the rougher runs, an opposed order at −0.5 meV per Gd has a gap in r²SCAN that is 0.06 eV wider than parallel spins'. The list leaves out further states, from −1.0 up."]}}